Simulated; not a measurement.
{"material": "amorphous As₁₈S₈₂", "nominal_atomic_percent": {"As": 18.0, "S": 82.0}, "how_its_cells_were_made": "A learned potential (a NEP) cooled 6 melts of about 100 atoms (starting temperature 1200 K) at 0.7 K/ps, under 0.3 GPa, and another, PET-MAD, annealed them. VASP, in r²SCAN+rVV10 without spin, then relaxed each glass's atoms and volume at 0 K. The melts were cooled under a load, which was chosen to bring six trial glasses near their measured densities. So fast a quench leaves more disorder than a real glass has, and the composition may really crystallise or unmix.", "cells": 6, "density": {"method": "The volume that VASP's r²SCAN+rVV10 gave after the learned potential's quench.", "known_error": "It was about 4% under the measured density in 32 chalcogenide glasses and films.", "g_per_cm3": 2.44}, "thermal_conductivity": {"method": "Calculated by the harmonic theory of Allen and Feldman, in r²SCAN+rVV10 without spin, by our plane-wave PAW DFT code. That relaxed each cell's atoms again at its volume, to 0.003 eV/Å, and found its force constants by perturbation theory, at 300 eV and Γ. They were interpolated to 4×4×4 wavevectors, with the long-ranged forces of the Born charges. Those forces are left out in cell 1, where the filled and empty levels at that k-point, which may be a defect's, lie within 0.5 eV, and the levels there are smeared by 0.05 eV. A mode's diffusivity sums its couplings to the others by the heat flux, and we gave that sum's delta function a Gaussian's standard deviation of 0.6 to 0.62 meV, which is four spacings of the lower half of the modes. The modes have Bose–Einstein statistics, and the structure is frozen at every temperature. Anharmonicity, the long free paths of sound waves, any electrons' heat and a film's interfaces are left out.", "known_error": "It usually reads low, and it failed its check on changes. For about 35 chalcogenide glasses and films at room temperature, it gave a median of about 0.75 of the measured value, and 0.6 to 1.15 for eight in ten. Most bulk selenides read about 0.7, as did Ge₂Sb₂Te₅, the best-measured film, while one laboratory's films and two Te-rich glasses mostly read high. It followed the changes among bulk Ge–Ga–Se glasses, but among like tellurides it did worse than assuming none. Other temperatures are unchecked, and many such glasses soften or crystallise below 600 K.", "numerical_tests": "In tests on about ten chalcogenide cells, another k-point moved the value at 300 K by up to 4%, and the recommended 500 eV by about 1% at most. Leaving out the Born charges' forces lowered it by 2 to 6%. VASP's force constants, with our own sum, gave 7% more in one cell. Twice the atoms moved GeSe₂'s by −1 ± 3%.", "cautions": ["Some of these results are doubtful; see the notes after them."], "at_300_k_w_per_m_k": 0.155, "its_standard_error_over_the_cells": 0.003, "by_cell_at_300_k_w_per_m_k": {"1": 0.151, "2": 0.149, "3": 0.149, "4": 0.161, "5": 0.156, "6": 0.166}, "thermal_diffusivity_at_300_k_mm2_per_s": 0.115, "by_temperature_w_per_m_k": {"100 K": 0.137, "150 K": 0.147, "200 K": 0.151, "250 K": 0.154, "300 K": 0.155, "400 K": 0.157, "500 K": 0.158, "600 K": 0.158}, "notes_on_the_results": {"cautions": ["In cells 1 and 2, some interpolated modes away from Γ are imaginary, and are left out."]}}, "minimum_thermal_conductivity": {"method": "Cahill and Pohl's formula, for comparison, with the speeds of sound from Voigt's averages of VASP's r²SCAN+rVV10 elastic constants. For those a learned potential proposed how the ions follow a strain.", "known_error": "It reads high. For about 35 chalcogenides, the value at 300 K was a median 1.3 times the measured one, and 1.1 to 2.1 for eight in ten. Such cells' Young's moduli average about 14% under the measured ones, so the speeds are probably a little low.", "longitudinal_and_transverse_speeds_km_per_s": [2.44, 1.3], "at_300_k_w_per_m_k": 0.31, "at_high_temperature_w_per_m_k": 0.31}, "thermodynamics": {"method": "Our harmonic sums over the same r²SCAN+rVV10 modes of our DFT code, at constant volume.", "known_error": "They weren't checked against measurements. They leave out anharmonicity, expansion, the glass transition and the configurational entropy.", "heat_capacity_j_per_g_k": {"100 K": 0.336, "150 K": 0.43, "200 K": 0.491, "250 K": 0.53, "300 K": 0.555, "400 K": 0.584, "500 K": 0.598, "600 K": 0.607}, "vibrational_entropy_at_300_k_j_per_k_and_mole_of_atoms": 33.5, "zero_point_energy_mev_per_atom": 40.7}, "vibrations": {"method": "Our sums over the same harmonic r²SCAN+rVV10 modes and Allen–Feldman diffusivities of our DFT code, with the cells pooled. A participation ratio is 1 where all atoms share a mode's energy equally.", "known_error": "They weren't checked against measurements. In four cells of various glasses, VASP's wavenumbers agreed within about 5 cm⁻¹ (root mean square). So small a cell describes the lowest band poorly, and overstates a localised mode's participation ratio.", "columns": ["per cent of the modes", "their mean diffusivity in mm²/s", "per cent of the conductivity at 300 K", "their mean participation ratio at Γ", "per cent of the infrared intensity at Γ, by the Born charges of cells 2, 3, 4, 5 and 6"], "by_wavenumber_per_cm": {"0 to 50": [12.8, 0.353, 44.5, 0.48, 0.5], "50 to 100": [17.5, 0.188, 32.0, 0.45, 2.5], "100 to 150": [12.8, 0.101, 12.4, 0.35, 3.8], "150 to 200": [10.3, 0.053, 5.1, 0.23, 4.8], "200 to 250": [8.1, 0.023, 1.7, 0.13, 3.9], "250 to 300": [4.7, 0.012, 0.5, 0.07, 14.8], "300 to 350": [9.1, 0.029, 2.2, 0.1, 42.0], "350 to 400": [9.1, 0.017, 1.1, 0.08, 16.1], "400 to 450": [4.9, 0.005, 0.2, 0.05, 4.2], "450 to 500": [8.8, 0.006, 0.3, 0.05, 5.7], "500 to 550": [1.8, 0.001, 0.0, 0.03, 1.0], "550 to 600": [0.1, 0.0, 0.0, 0.03, 0.0], "600 to 650": [0.1, 0.001, 0.0, 0.04, 0.8]}}, "dielectric_response": {"method": "Perturbation theory in r²SCAN+rVV10 by our DFT code, on one shifted k-point, with the ions' part from the harmonic modes at Γ. One soft mode can dominate that part in a cell, so these are medians over cells 2, 3, 4, 5 and 6.", "known_error": "These weren't checked against measurements, and defect levels in a quenched cell's gap can inflate them. In 99 chalcogenide cells the electronic constant was a median 6% above that of a method in VASP, and the static one 9%.", "electronic_dielectric_constant": 5.2, "static_dielectric_constant": 6.22, "mean_born_charges_e": {"As": 1.7, "S": -0.37}}, "run_times": ["r²SCAN+rVV10 relaxation, perturbation theory and Allen–Feldman sums in our DFT code (100 atoms): 587 s on 16 vCPUs (AMD EPYC).", "r²SCAN+rVV10 relaxation, perturbation theory with a field and Allen–Feldman sums in our DFT code, 5 runs (100 atoms): 494 to 649 s each on 16 vCPUs (AMD EPYC)."]}